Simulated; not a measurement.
{"subject": "Diffusion of one Ru adatom on Mo(110) with Mn in a quarter of its top layer", "series": ["Adatoms on Mo(110) with Mn in a quarter of its top layer, in which the adatom changes", "Ru adatoms on Mo(110), with a solute in a quarter of its top layer, in which the solute changes"], "substrate": "The cell has Mn₄Mo₆₀ and one adatom, in 10.84 × 10.84 Å at 109°, and is 22.1 Å high. It was cut from the bcc crystal (a = 3.130 Å in PBEsol), with close-packed rows along x, and its lowest 32 atoms are held. The added element's arrangement is a chosen model, p(2×2), and wasn't compared with others, such as mixed, clustered or misfitted ones. In PBEsol the slab's moments of over 0.3 μB are all parallel. The clean slab was relaxed in each semilocal method, also from one random shake, which found nothing lower by over 0.02 eV. No other reconstruction was tried, whatever the real face does.", "method": {"PBEsol": "Plane-wave PAW in the DFT code, with a cutoff of 420 eV (the middle of a smooth one), 3 × 3 k-points centred on Γ, Gaussian smearing of 0.15 eV extrapolated to zero, and a dipole correction. Spin is collinear, with a free moment. Each site and saddle is converged to 0.03 eV/Å on DFT's own forces, and each saddle's DFT curvature along its path is negative or nearly zero, unless a doubt says otherwise. Forces had an SCF tolerance of 1e-6 eV an atom, which is looser than the default. Each energy had the default, and the program's search for lower electronic states. In a magnetic slab that search keeps the order of the slab's moments.", "r²SCAN+rVV10": "Converged in the same way at its own lattice constant (+0.4%), with a cutoff of 510 eV. PBEsol's points didn't give its barriers, so it had a search of its own, from those paths.", "RPBE": "Converged in the same way at its own lattice constant (+1.4%), with a cutoff of 420 eV. PBEsol's points didn't give its barriers, so it had a search of its own, from those paths.", "search": "The learned potential PET-OMat-S v1.0.0, corrected to this case's 15 PBEsol points, proposed the structures. From 13 unlike places it found 2 sites and traced 5 paths between sites, and 5 exchanges with one surface atom, of which DFT followed the lowest if it came within about 0.6 eV of the hops. Every energy here is DFT's, but which sites a saddle joins, and the stability of each point in other directions, rest on that corrected potential. An exchange that DFT didn't follow can still end far below the adatom's lowest site.", "left_out": "The energies have no zero-point or thermal part, and no spin–orbit coupling. The cell is neutral, and the surface has no defects but those named."}, "known_errors": ["No measurement on a strained, capped, alloyed or partly covered metal was compared. Against 87 measured barriers on flat faces, mostly of metals, r²SCAN+rVV10's median error is 26% (0.08 eV), more often too high than too low, which misses our mark of 20%. Between cases that share an adatom or a substrate and differ by over 0.1 eV, it has the right order in 169 of 186 pairs, with a mean error of 47% of the mean difference. The measurements have errors too, and those of different laboratories sometimes differ severalfold. On the 67 that all three have, the median errors are 25% in r²SCAN+rVV10, 26% in PBEsol and 19% in RPBE.", "Against 26 measured adsorption energies of metal atoms, nearly all on metals, r²SCAN+rVV10's median error is 26% (0.53 eV; always guessing the measured median gives 15%), and it binds too strongly in 21. That misses our mark of 10%.", "A harder search from other starts, begun on another potential, was made for 24 random cases of this sort. It changed none of 31 barriers by over 0.03 eV, and 2 more had a value in only one of the searches. Rearranged structures are only met by chance, and it met one over 0.1 eV below the usual search's lowest in 1 of those cases. In one its lowest site was 1.6 eV (20%) higher.", "In 15 random cases on flat metals, two more layers with a finer k-mesh and more vacuum changed barriers by a mean of 0.01 eV (2% of their mean size) and at most 0.03 eV, and adsorption energies by a mean of 0.04 eV (1% or less of their mean size) and at most 0.14 eV. In 1 case the larger cell gave no barrier. In one more the two cells' lowest sites were unlike structures, 2.8 eV apart.", "In 11 random cases on flat metals, a wider cell changed barriers by a mean of 0.01 eV (3% of their mean size) and at most 0.07 eV, and adsorption energies by a mean of 0.04 eV (1% of their mean size) and at most 0.11 eV. In one more the two cells' lowest sites were unlike structures, 1.1 eV apart."], "meanings": "An adsorption energy is from the clean slab and the free atom, and is negative where the atom binds. A barrier for hopping is the highest saddle on the lowest route that was found from the adatom's lowest site to a copy of it, less that site's energy. A structure counts as rearranged, and not as a site, if an atom of the slab has left its place, or if the adatom lies over 2 Å below where it would touch the slab from above (by covalent radii).", "doubts": ["Some of these results are doubtful; see the notes after them."], "energies_eV": {"barrier for hopping, in the easiest direction": {"PBEsol": 0.813, "r²SCAN+rVV10": 0.868, "RPBE": 0.649}, "adsorption energy": {"PBEsol": -7.199, "r²SCAN+rVV10": -6.086, "RPBE": -5.641}}, "agreement_between_methods": ["The barrier for hopping spans 0.219 eV among these 3 methods, or 28% of their mean size.", "The adsorption energy spans 1.558 eV among these 3 methods, or 25% of their mean size.", "They agree on the sign of each energy that more than one of them gives."], "rates_per_second": {"about": "At 25, 100, 250 and 400 °C, for crossing one copy of that saddle from the site that its barrier counts from, by transition-state theory with no tunnelling or recrossing. Every method takes PBEsol's prefactors, which treat the adatom alone, on a held slab, as a quantum harmonic oscillator. The prefactors haven't been checked against measurements, and an error of 0.1 eV in a barrier changes a rate 49-fold at 25 °C and 5.6-fold at 400 °C.", "hopping, in the easiest direction": {"prefactor": "2.1e12, 2.1e12, 2.1e12, 2.1e12 (from vibrations of 2.8, 3.1 and 6.1 THz at the site, and 3.7 and 6.8 THz across the saddle)", "PBEsol": "3.8e-2, 2.2e1, 3.1e4, 1.7e6", "r²SCAN+rVV10": "4.4e-3, 3.9e0, 9.1e3, 6.6e5", "RPBE": "2.2e1, 3.6e3, 1.2e6, 2.9e7", "fastest_over_slowest": "5.0e3, 9.1e2, 1.3e2, 44"}}, "routes_in_PBEsol": {"barrier for hopping, in the easiest direction": "Routes of this height span the whole plane. On the corrected potential one of them has 2 moves, of 2.9 and 2.6 Å, and advances by (1.8, -5.1) Å."}, "sites_and_saddles_in_PBEsol": {"lowest site": {"place": "0.3 Å from a long bridge (the lattice's own site)", "nearest_neighbours_A": "1 Mn at 2.20, 1 Mo at 2.49, 1 Mo at 2.60, 1 Mo at 2.61", "height_over_the_clean_slab's_outermost_atom_A": 1.5, "most_displaced_atom_of_the_slab": "Mn, by 0.24 Å", "adatom's_Bader_charge_e": -0.55, "adatom's_Hirshfeld_moment_muB_along_the_top_layer's": -0.07, "change_in_the_work_function_eV": -0.15, "atoms_around_the_adatom_A": "Ru 0.00 0.00 0.00; Mn -0.86 -1.21 -1.62; Mo 1.17 1.65 -1.45; Mo -1.56 1.48 -1.46; Mo 1.92 -0.98 -1.46; Mo 0.18 0.25 -3.59; Mo -3.37 -1.04 -1.49; Mo 0.15 -3.53 -1.49"}, "saddle of the hop": {"energy_over_the_lowest_site_eV": 0.813, "place": "a short bridge", "nearest_neighbours_A": "1 Mo at 2.28, 1 Mo at 2.32", "height_over_the_clean_slab's_outermost_atom_A": 1.79, "most_displaced_atom_of_the_slab": "Mn, by 0.13 Å", "adatom's_Bader_charge_e": -0.5, "adatom's_Hirshfeld_moment_muB_along_the_top_layer's": 0.09, "change_in_the_work_function_eV": -0.17, "adatom's_rough_share_of_the_motion_along_the_path": 0.95, "atoms_around_the_adatom_A": "Ru 0.00 0.00 0.00; Mo 0.55 -1.38 -1.74; Mo -0.40 1.41 -1.81; Mn -2.13 -1.27 -1.72; Mo 2.30 1.22 -1.71; Mo -3.07 1.29 -1.76; Mn 3.24 -1.30 -1.84; Mo -1.27 0.00 -3.91; Mo 1.45 0.00 -3.86"}, "other site 1": {"energy_over_the_lowest_site_eV": 0.131, "place": "a long bridge (the lattice's own site)", "nearest_neighbours_A": "2 Mo at 2.35, 1 Mn at 2.72, 1 Mo at 2.77", "height_over_the_clean_slab's_outermost_atom_A": 1.74, "most_displaced_atom_of_the_slab": "Mn, by 0.15 Å", "adatom's_Bader_charge_e": -0.55, "adatom's_Hirshfeld_moment_muB_along_the_top_layer's": -0.06, "change_in_the_work_function_eV": -0.21, "atoms_around_the_adatom_A": "Ru 0.00 0.00 0.00; Mo -0.93 -1.33 -1.69; Mo 0.94 1.32 -1.69; Mn 1.76 -1.24 -1.67; Mo -1.80 1.27 -1.69; Mo 0.03 -0.02 -3.82"}}, "in_the_other_searches": {"r²SCAN+rVV10": {"lowest site": {"place": "0.2 Å from a long bridge (the lattice's own site)", "nearest_neighbours_A": "1 Mo at 2.36, 1 Mo at 2.37, 1 Mo at 2.69", "size_of_the_adatom's_moment_muB": 0.03}, "saddle of the easiest hop": {"place": "a short bridge", "nearest_neighbours_A": "1 Mo at 2.25, 1 Mn at 2.31", "size_of_the_adatom's_moment_muB": 0.29}}, "RPBE": {"lowest site": {"place": "a long bridge (the lattice's own site)", "nearest_neighbours_A": "2 Mo at 2.39, 1 Mo at 2.76", "size_of_the_adatom's_moment_muB": 0.02}, "saddle of the easiest hop": {"place": "0.2 Å from a short bridge", "nearest_neighbours_A": "1 Mn at 2.29, 1 Mo at 2.31", "size_of_the_adatom's_moment_muB": 0.19}}}, "clean_surface": {"work_function_eV": {"PBEsol": 4.61, "r²SCAN+rVV10": 4.63, "RPBE": 4.33}, "top_layer's_d_band_centre_from_the_Fermi_level_eV": {"PBEsol": {"Mn": -0.44, "Mo": -0.19}}, "largest_Hirshfeld_moment_of_an_atom_muB": {"PBEsol": 2.71, "r²SCAN+rVV10": 3.72, "RPBE": 3.26}}, "free_atom": {"moment_muB": {"PBEsol": 4.0, "r²SCAN+rVV10": 4.0, "RPBE": 4.0}}, "notes_on_the_results": {"doubts": ["The separate search in RPBE gave a lower barrier for hopping in the easiest direction. Its saddle isn't quite PBEsol's, so the difference may be a missed path's, and not the functional's."]}, "run_times": ["r²SCAN+rVV10 relaxation of a bulk metal in the DFT code (1 atoms): 9 s on 8 vCPUs (AMD EPYC).", "r²SCAN+rVV10 relaxation of a clean slab (64 atoms): 978 s on 16 vCPUs (AMD EPYC).", "PBEsol relaxation of a bulk metal in the DFT code (1 atoms): 7 s on 8 vCPUs (AMD EPYC).", "PBEsol relaxation of a clean slab, 2 runs (64 atoms): 43 to 471 s each on 16 vCPUs (AMD EPYC).", "search for sites and paths on the learned potential PET-OMat-S v1.0.0 (65 atoms): 258 s on 8 vCPUs (Intel Xeon).", "PBEsol single points that steer the search in the DFT code, 4 runs (65 atoms): 334 to 504 s each on 16 vCPUs (AMD EPYC, Intel Xeon).", "search for sites and paths on the learned potential PET-OMat-S v1.0.0, corrected to the DFT points so far, 8 runs (65 atoms): 135 to 328 s each on 8 vCPUs (AMD EPYC, Intel Xeon).", "PBEsol points that settle a minimum, and its search for lower states, in the DFT code, 2 runs (65 atoms): 653 to 3,127 s each on 16 vCPUs (AMD EPYC, Intel Xeon).", "PBEsol points that settle a saddle, and its search for lower states, in the DFT code (65 atoms): 3,281 s on 16 vCPUs (Intel Xeon).", "PBEsol single point of a clean slab, with the search for lower states, in the DFT code (64 atoms): 823 s on 16 vCPUs (AMD EPYC).", "PBEsol states of a free atom in the DFT code (1 atoms): 14 s on 8 vCPUs (AMD EPYC).", "PBEsol single points for the adatom's vibrations in the DFT code, 2 runs (65 atoms): 486 to 1,806 s each on 16 vCPUs (Intel Xeon, Intel Xeon 6975P-C).", "r²SCAN+rVV10 single point of a clean slab, with the search for lower states, in the DFT code (64 atoms): 1,138 s on 16 vCPUs (AMD EPYC).", "r²SCAN+rVV10 states of a free atom in the DFT code (1 atoms): 43 s on 8 vCPUs (AMD EPYC).", "r²SCAN+rVV10 points that settle a minimum, and its search for lower states, in the DFT code, 2 runs (65 atoms): 1,681 to 2,088 s each on 16 vCPUs (AMD EPYC, AMD EPYC 9755).", "r²SCAN+rVV10 points that settle a saddle, and its search for lower states, in the DFT code, 2 runs (65 atoms): 1,285 to 3,846 s each on 16 vCPUs (Intel Xeon).", "r²SCAN+rVV10 single points that steer the search in the DFT code, 3 runs (65 atoms): 378 to 1,080 s each on 16 vCPUs (AMD EPYC, Intel Xeon).", "RPBE relaxation of a bulk metal in the DFT code (1 atoms): 7 s on 8 vCPUs (AMD EPYC).", "RPBE relaxation of a clean slab, 2 runs (64 atoms): 44 to 506 s each on 16 vCPUs (AMD EPYC).", "RPBE single point of a clean slab, with the search for lower states, in the DFT code (64 atoms): 485 s on 16 vCPUs (AMD EPYC).", "RPBE states of a free atom in the DFT code (1 atoms): 16 s on 8 vCPUs (AMD EPYC).", "RPBE points that settle a minimum, and its search for lower states, in the DFT code, 2 runs (65 atoms): 796 to 823 s each on 16 vCPUs (AMD EPYC).", "RPBE points that settle a saddle, and its search for lower states, in the DFT code, 2 runs (65 atoms): 822 to 2,974 s each on 16 vCPUs (AMD EPYC, Intel Xeon).", "RPBE single points that steer the search in the DFT code, 3 runs (65 atoms): 214 to 522 s each on 16 vCPUs (Intel Xeon, Intel Xeon 6975P-C)."]}